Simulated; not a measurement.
{"formula": "RuOCl2", "space_group": "Immm", "property": "Bader charges", "method": {"name": "r²SCAN+rVV10, with Bader's analysis of the density", "program": "our DFT code", "known_error": "In our tests on over 100 crystals, our DFT code's and VASP's mean charges of an element differed by 0.01 e in the median, and by about 0.3 e at most, in perchlorates, where our DFT code's match a calculation with all the electrons."}, "notes": ["A Bader charge is not an oxidation state: in a salt it's usually smaller, and in an alloy it also counts how the atoms share the space.", "Our own script averages the atoms' charges, and gives any maximum of the density on a bond between two like atoms of a non-metal or metalloid to those atoms.", "The remaining notes are on the crystal's structure and ground state.", "Without a U, the gap in r²SCAN+rVV10 of a compound with moments on an open d shell can be several times too narrow.", "r²SCAN+rVV10 can choose the wrong magnetic order, or give one to a crystal that really has none."], "caution": "The crystal's structure or ground state is in some doubt; see the notes after the results.", "values": {"mean_charges_e": {"Ru": 1.61, "O": -0.84, "Cl": -0.38}, "mean_basin_volumes_Å3": {"Ru": 12.0, "O": 12.4, "Cl": 24.1}}, "structure": {"cell": {"a": 3.533, "b": 3.662, "c": 11.233}, "sites": [["Ru", "2a", 0, 0, 0], ["O", "2d", 0.5, 0, 0.5], ["Cl", "4j", 0.5, 0, 0.1432]], "relaxed_in": "r²SCAN+rVV10", "starting_structure": "a calculated one from the Materials Project"}, "ground_state": {"method": "r²SCAN+rVV10", "program": "our DFT code", "energy_above_hull_meV_per_atom": 0, "magnetic_order": "antiferromagnetic"}, "notes_on_the_results": {"notes": ["The remaining notes are on the crystal's structure and ground state.", "The ground state leaves out spin–orbit coupling, which is strong on Ru, and can change or remove the moments, and with them the order and any gap."]}, "run_times": {"this_property": ["Our DFT code, r²SCAN+rVV10 single point with Bader charges (8 atoms, 288 k-points, spin-polarised): 8 s on 16 vCPUs (AMD EPYC)."]}}